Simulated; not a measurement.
{"formula": "Hf2Zn3Ga", "space_group": "Fmmm", "property": "plasma frequency and Fermi velocity", "method": {"name": "r²SCAN", "program": "The DFT code and BoltzTraP2 26.3.1", "known_error": "In our tests on 28 metals, its plasma frequencies missed the measured ones by 13% in the median and were mostly too high, most of all in the magnets Fe and FeSn, at 1.7 and 2.6 times the measured."}, "notes": ["BoltzTraP2 interpolated the bands from 3564 irreducible k-points. The sums over the Fermi surface are at 300 K, without spin–orbit coupling. The plasma frequency is Drude's, unscreened. All electrons are taken to have one mean free path λ, which isn't calculated. Correlations that make electrons heavier are left out."], "structure": {"cell": {"a": 6.316, "b": 8.518, "c": 14.743}, "sites": [["Hf", "8f", 0.25, 0.25, 0.25], ["Hf", "8g", 0.2484, 0, 0], ["Zn", "8i", 0, 0, 0.1657], ["Zn", "16m", 0, 0.2487, 0.0827], ["Ga", "8i", 0, 0, 0.3337]], "relaxed_in": "r²SCAN", "starting_structure": "a calculated one from the Alexandria database"}, "values": {"plasma_frequency_eV": 3.81, "rms_fermi_velocity_1e5_m_per_s": 4.98, "resistivity_times_mean_free_path_1e-16_ohm_m2": 17.5, "lowest_plasma_frequency_eV": 3.6, "highest_plasma_frequency_eV": 4.12, "resistivity_times_mean_free_path_along_best_axis_1e-16_ohm_m2": 16.2, "resistivity_times_mean_free_path_along_worst_axis_1e-16_ohm_m2": 18.7}, "ground_state": {"method": "r²SCAN", "program": "dft", "energy_above_hull_meV_per_atom": 0, "magnetic_order": "none"}, "notes_on_the_results": {"notes": ["The plasma frequency is 4.12 eV along a, 3.69 along c and 3.60 along b, with a root mean square of 3.81. On their own k-mesh, these sums have 0.37 states per eV and atom at the Fermi level.", "The resistivity times λ is 16.2 × 10⁻¹⁶ Ω m² along a, 17.9 along c and 18.7 along b, with a harmonic mean of 17.5."]}, "run_times": {"this_property": ["r²SCAN single point with band energies, 10 runs (12 atoms, 240 k-points): from 8 s (bands at 77 k-points) to 67 s (bands at 1,782 k-points) on 16 vCPUs, summing to 5.7 min.", "BoltzTraP2, band interpolation and Boltzmann transport, 4 runs (12 atoms, 6 bands): from 4 s (77 irreducible k-points) to 11 s (1,268 irreducible k-points) on 4 vCPUs (AMD EPYC), summing to 27 s.", "BoltzTraP2, band interpolation and Boltzmann transport (12 atoms, 6 bands, 3,564 irreducible k-points): 37 s on 32 vCPUs (AMD EPYC).", "Together these used 1.9 vCPU-hours."]}}